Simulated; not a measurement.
{"formula": "Cs2RbNp3O12", "space_group": "R-3m", "property": "refractive index and optical absorption", "method": {"name": "r²SCAN by independent particles, moved to HSE06's gap, without excitons, local fields, phonons or spin–orbit coupling", "program": "dft", "known_error": "In our tests on 54 crystals with direct gaps over 1.2 eV, it missed the refractive index measured below the gap by 3% on average, while Abbe numbers were about a quarter too high, and absorption near the edge was often only half the measured."}, "notes": ["The onsets share the error of HSE06's gap. In our three tests on gaps that end in an empty f level, HSE06 without spin–orbit coupling lay 0 to 1.1 eV above the measured optical gap.", "Coordinates of k are in the reciprocal axes of the conventional cell.", "The remaining notes are on the crystal's structure and ground state.", "Where empty 5f levels set the gap, that in r²SCAN can be far narrower than a hybrid functional's, and we haven't tested it against measurement.", "With spin–orbit coupling a gap in r²SCAN is usually too narrow, so it needn't be nearer the real one than the gap without."], "caution": "Some of these results are doubtful; see the notes after them.", "structure": {"cell": {"a": 8.02, "c": 18.553}, "sites": [["Cs", "6c", 0, 0, 0.3933], ["Rb", "3a", 0, 0, 0], ["Np", "9d", 0.5, 0, 0.5], ["O", "18h", 0.1271, 0.8729, 0.1485], ["O", "18h", 0.1402, 0.8598, 0.7377]], "relaxed_in": "r²SCAN", "starting_structure": "a calculated one from the Alexandria database"}, "values": {"refractive_index_at_long_wavelengths": 2.04, "electronic_permittivity": 4.18, "refractive_index_at_589_nm": 2.16, "refractive_index_at_589_nm_by_polarisation": {"across c": 2.23, "along c": 2.01}, "birefringence_at_long_wavelengths": 0.124, "birefringence_at_589_nm": 0.223, "abbe_number": 10, "onset_of_direct_absorption_at_1_per_μm_eV": 3.25, "onset_above_band_gap_eV": 0.48, "onset_of_direct_absorption_at_10_per_μm_eV": 3.31, "direct_absorption_at_589_nm_per_μm": 0, "efficiency_of_an_ideal_solar_cell_0.5_μm_thick_by_direct_absorption_percent": 3.1}, "ground_state": {"method": "r²SCAN", "program": "dft", "energy_above_hull_meV_per_atom": 22, "magnetic_order": "none"}, "notes_on_the_results": {"notes": ["Every transition is moved up by 1.57 eV, which makes the least direct gap 2.77 eV, as in HSE06. That is also its band gap, to within 0.02 eV.", "The transition across r²SCAN's least direct gap, at the zone-boundary point k = (0, 0, 1.5), is forbidden or nearly so: its Kane energy 2|p|²/m is under 0.01 eV. The first transition at that point whose mean Kane energy is 1 eV or more lies 2.14 eV higher.", "Direct absorption that is under 1 per μm, but can still matter in a thick piece, begins at the least direct gap of 2.77 eV.", "Some polarisation reaches 1 per μm at 3.24 eV, and at 3.70 eV all of them do, a spread of 0.46 eV. By axis, it is first reached at 3.24 eV across c and 3.70 eV along c.", "Up to 10 eV, the mean ε₂, smoothed by 0.1 eV, has 5 peaks, of which the lowest in energy and the most prominent are 4.8 at 4.0 eV, 2.6 at 5.4 eV, 3.4 at 6.9 eV and 4.2 at 8.6 eV.", "Sunlight (AM1.5G) offers 3.4 mA/cm² above the band gap of 2.76 eV, of which a film 500 nm thick on a mirror, with no reflection at its front, absorbs 1.4. With only the radiative loss of a perfect absorber with that gap, a film's efficiency would be 3.1%. That is as uncertain as the absorption near the edge.", "The shift exceeds the gap that it corrects, so the strength of the absorption near the edge is uncertain. With an empty 5f shell, the real absorption can begin far under HSE06's gap. UO₃'s begins about 1 eV under it (Wei et al., Chem. Sci. 16, 6744, 2025), and uranyl salts absorb from 2.5 eV (Skrodzki et al., Sci. Rep. 8, 11629, 2018), though our HSE06 gives UO₂F₂ a gap of 5.0 eV. If p, d or f levels of Np form a band edge, spin–orbit coupling mixes them, which can brighten a weak or forbidden transition, though not one that parity forbids, and can shrink the spread between polarisations. r²SCAN misplaces the f levels of Np, so the transitions from or to them are unreliable.", "Spin–orbit coupling, which is left out, narrows the least direct gap by 0.44 eV, and may move the onsets by as much. The Abbe number would be lower, with the edge so near to blue light. A solar cell's efficiency could be far from this one."]}, "run_times": {"this_property": ["HSE06 single point with band energies (18 atoms, 50 k-points, bands at 2 k-points): 99 s on 16 vCPUs (AMD EPYC).", "r²SCAN single point with independent-particle optics, 2 runs (18 atoms, 4×4×4 k-mesh): 17 s (1 k-point for the optics, 62 empty bands) and 9.4 min (104 empty bands, k·p interpolation between the k-points) on 4 vCPUs.", "Together these used 65 vCPU-minutes."]}}